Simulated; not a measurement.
{"formula": "CdIn2SiAs4", "space_group": "I-42m", "property": "effective masses", "method": {"name": "r²SCAN+rVV10 without spin–orbit coupling or phonons, as the bare bands' conductivity masses, averaged over each edge's carriers at 300 K", "program": "The DFT code and BoltzTraP2 26.3.1", "known_error": "In our tests against HSE06 with spin–orbit coupling, r²SCAN's mean masses were 8% off for the electrons of 12 semiconductors and 13% off for the holes of nine, which were mostly too light."}, "notes": ["A carrier's mass is the harmonic mean over directions.", "The distance to the next band is the least at one k-point, among the states within 0.1 eV of the edge.", "Spin–orbit coupling on its heavy atoms can change the masses markedly."], "caution": "The crystal's structure or ground state is in some doubt; see the notes after the results.", "values": {"electron_mass_mₑ": 0.056, "electron_masses_by_direction_mₑ": {"in the ab plane": 0.056, "along c": 0.057}, "electron_density_of_states_mass_mₑ": 0.051, "effective_density_of_conduction_states_at_300_K_per_cm3": 2.9e+17, "conduction_bottom_at": "Γ", "distance_to_the_next_conduction_band_eV": 0.99, "hole_mass_mₑ": 0.48, "hole_masses_by_direction_mₑ": {"in the ab plane": 0.51, "along c": 0.42}, "hole_density_of_states_mass_mₑ": 0.94, "effective_density_of_valence_states_at_300_K_per_cm3": 2.3e+19, "valence_top_at": "Γ", "distance_to_the_next_valence_band_eV": 0.02}, "structure": {"cell": {"a": 5.989, "c": 11.532}, "sites": [["Cd", "2a", 0, 0, 0], ["In", "4d", 0, 0.5, 0.25], ["Si", "2b", 0, 0, 0.5], ["As", "8i", 0.2292, 0.2292, 0.3838]], "relaxed_in": "r²SCAN+rVV10", "starting_structure": "a calculated one from the Alexandria database"}, "ground_state": {"method": "r²SCAN+rVV10", "program": "dft", "energy_above_hull_meV_per_atom": 4, "magnetic_order": "none"}, "notes_on_the_results": {"notes": ["The remaining notes are on the crystal's structure and ground state.", "At its size, the gap in r²SCAN+rVV10 is typically 20 to 40% too narrow, by our tests, and can be under half the real one."]}, "run_times": {"this_property": ["r²SCAN+rVV10 single point with band energies (8 atoms, 147 k-points, bands at 30 k-points): 14 s on 4 vCPUs (AMD EPYC).", "r²SCAN+rVV10 single point with band energies, 5 runs (8 atoms, 147 k-points): from 11 s (bands at 159 k-points) to 23 s (bands at 320 k-points) on 16 vCPUs (AMD EPYC), summing to 89 s.", "BoltzTraP2, band interpolation and Boltzmann transport (8 atoms, 4 bands, 674 irreducible k-points): 16 s on 4 vCPUs (AMD EPYC).", "Together these used 26 vCPU-minutes."]}}